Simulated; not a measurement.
{"formula": "MoO3", "space_group": "Pna2_1", "property": "point defect", "of": {"defect": "interstitial Li"}, "method": {"name": "DD-RSH-CAM supercell at one k-point, with the atoms held where r²SCAN left them after a search in PBEsol, and corrected for its size", "program": "VASP 6.6.1, with our DFT code for the band gap and the permittivities, and pydefect 0.10.1 for the correction"}, "notes": ["Charges from +1 to −1 were calculated, in a supercell of 64 atoms whose images lie 10.6 Å apart. There, at one mean-value k-point, away from Γ, VASP relaxed eight defect structures with PBEsol, and then, with r²SCAN, the best at each charge that the defect held. A relaxation stops, often at its first step in the second functional, once it is predicted to gain under 4 meV more in the first or 8 meV in the second, and that gain is counted. One that runs out of steps may have up to 50 meV left. The size correction (after Kumagai and Oba) uses a static permittivity of 10 to 125 by axis.", "Only its likeliest places were calculated, so a lower one may have been missed. Only the nearest neighbours are listed, so longer bonds may be left out.", "A shallow level's depth isn't the hybrid's own, since the model takes its mass and permittivity from the study in r²SCAN.", "The remaining notes are on the crystal's structure and ground state.", "The gap in r²SCAN is typically 20 to 30% too narrow, by our tests."], "caution": "Some of these results are doubtful; see the notes after them.", "values": {"host_band_gap_eV": 3.9, "stable_charges": [1, 0], "transition_levels": [{"charges": "+1/0", "above_valence_band_eV": 3.89, "below_conduction_band_eV": 0.02, "kind": "shallow donor"}]}, "structure": {"cell": {"a": 5.587, "b": 5.423, "c": 7.163}, "sites": [["Mo", "4a", 0.0834, 0.006, 0], ["O", "4a", 0.0083, 0.9309, 0.2479], ["O", "4a", 0.1987, 0.2867, 0.4594], ["O", "4a", 0.2488, 0.271, 0.0362]], "relaxed_in": "r²SCAN", "starting_structure": "a calculated one from the Materials Project"}, "ground_state": {"method": "r²SCAN", "program": "our DFT code", "energy_above_hull_meV_per_atom": 0, "magnetic_order": "none"}, "notes_on_the_results": {"notes": ["VASP then ran DD-RSH-CAM on two of the defect's structures and on the perfect cell, with the atoms held. Those are the states that were stable in r²SCAN or might become so, and the hybrid hasn't tested any other charge. The valence-band top is the perfect cell's highest level, moved by r²SCAN's step from its k-point to the true top, and the gap of 3.9 eV is DD-RSH-CAM's by our DFT code. DD-RSH-CAM's share of exact exchange falls from 100% at short range to 19% at long range, which is the inverse of the crystal's electronic permittivity, and is half way between at 0.4 Å. Where a band edge is made of d levels whose shell isn't full, DD-RSH-CAM's gap can be far too wide: by 1 to 3 eV in the monoxides from MnO to NiO (Liu et al., 2020, J. Phys.: Condens. Matter 32, 015502). In our tests it is 0.7 eV too wide in TiO₂, whose shell is empty, and in LiCoO₂, whose cobalt has no moment, it is 6.5 eV where HSE06 gives 4.2.", "As the Fermi level rises through the gap, the defect's charge goes from +1 to 0. (+1/0) is shallow: no deeper state of its electron was found, and a hydrogen-like model with a calculated band mass of 0.61 free-electron masses binds it by roughly 0.016 eV. No negative state was found to be stable in the gap.", "Counting from the valence-band top, the study from r²SCAN's energies, in HSE06's gap of 3.1 eV, has (+1/0) shallow, about 0.016 eV from the conduction-band bottom by a hydrogen-like model.", "At a charge of +1, it has 3 O at 1.88 to 2.19 Å.", "In DD-RSH-CAM some of the charge is in a band at a charge of 0, so that state is left out.", "These further numbers aren't settled. A state at a charge of 0 isn't counted, since some of the charge is in a band. If it is counted, then by DD-RSH-CAM's own states, at +1 and 0, (+1/0) lies 0.25 eV inside the conduction band. The energy of so spread an electron depends on the cell. At its one k-point, the perfect crystal's lowest empty level lies 0.38 eV above the conduction-band bottom, and the electron gains up to 0.36 eV by exchange with itself.", "The remaining notes are on the crystal's structure and ground state.", "The crystal's relaxation began in space group Pc with 16 atoms in the primitive cell, and ended within 0.03 Å of the higher symmetry of space group Pna2_1."], "on_the_method": {"known_error": "This sort of defect wasn't checked systematically, but donors' levels deeper than 0.1 eV were 0.4 eV from measured ones on average, and anion vacancies' 0.2 eV."}}, "run_times": {"this_property": ["Our DFT code, r²SCAN DFPT permittivity and Born charges with their ground state (16 atoms, 72 k-points, further k-points of its own for the field's response): 19 s on 16 vCPUs (AMD EPYC).", "Our DFT code, RPA@r²SCAN dielectric matrix at one q-point with its ground state (16 atoms, 2 k-points, 905 empty bands, 150 eV screening cutoff): 15 s on 16 vCPUs (AMD EPYC).", "Our DFT code, DD-RSH-CAM single point (16 atoms, 54 k-points): 59 s on 16 vCPUs (AMD EPYC).", "Our DFT code, DD-RSH-CAM's screened stand-in single point with band energies (16 atoms, 54 k-points, bands at 3 k-points): 92 s on 16 vCPUs (AMD EPYC).", "Our DFT code, r²SCAN single point (16 atoms, 48 k-points): 7 s on 4 vCPUs (AMD EPYC).", "Our DFT code, HSE06 single point with band energies (16 atoms, 54 k-points, bands at 3 k-points): 83 s on 16 vCPUs (AMD EPYC).", "Our DFT code, r²SCAN single point with band energies (16 atoms, 96 k-points, bands at 4 k-points): 16 s on 4 vCPUs (AMD EPYC).", "Our DFT code, r²SCAN DFPT Γ-point phonons, permittivity and Born charges with their ground state (16 atoms, 72 k-points, further k-points of its own for the field's response): 53 s on 16 vCPUs (AMD EPYC).", "Our DFT code, r²SCAN DFPT Γ-point phonons with their ground state (16 atoms, 280 k-points): 2.0 min on 16 vCPUs (AMD EPYC).", "pydefect, finite-size charge corrections, 14 runs: 2 to 3 s each on 4 vCPUs (AMD EPYC), summing to 39 s.", "Its runs, timed or not, include those on the perfect crystal, and the semilocal search for the defect's structures."]}}